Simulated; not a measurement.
{"formula": "K4Au7Ge2", "space_group": "R-3m", "property": "electric field gradients and quadrupole couplings", "method": {"name": "r²SCAN", "program": "dft", "known_error": "These runs use's own PAW data, which differ from the ground state's."}, "notes": ["The gradients are for atoms at rest. Vzz is the tensor's principal value of largest size. A coupling is the size of eQVzz/h, for the isotope's tabulated quadrupole moment Q (Stone, IAEA, INDC(NDS)-0833, 2021). A site's number counts its element's sites in the structure's order.", "Spin–orbit coupling is left out, which can move the gradients at and beside Au. In our tests it moved some heavy elements' by next to nothing, and Bi's in Bi₂Se₃ by over half."], "caution": "Some of these results are doubtful; see the notes after them.", "structure": {"cell": {"a": 6.511, "c": 28.017}, "sites": [["K", "6c", 0, 0, 0.1894], ["K", "6c", 0, 0, 0.3171], ["Au", "3a", 0, 0, 0], ["Au", "18h", 0.1426, 0.8574, 0.0804], ["Ge", "6c", 0, 0, 0.455]], "relaxed_in": "r²SCAN", "starting_structure": "a measured one from the Crystallography Open Database"}, "values": {"sites": {"K1": {"Vzz_1e21_V_per_m2": -0.04, "asymmetry": 0.0, "isotope": "39K", "quadrupole_coupling_size_MHz": 0.064, "highest_NQR_line_MHz": 0.032}, "K2": {"Vzz_1e21_V_per_m2": 0.17, "asymmetry": 0.0, "isotope": "39K", "quadrupole_coupling_size_MHz": 0.25, "highest_NQR_line_MHz": 0.125}, "Au1": {"Vzz_1e21_V_per_m2": -37.4, "asymmetry": 0.0, "Vzz_axis": "along c", "isotope": "197Au", "quadrupole_coupling_size_MHz": 494, "highest_NQR_line_MHz": 247}, "Au2": {"Vzz_1e21_V_per_m2": -40.5, "asymmetry": 0.13, "Vzz_axis": "towards a neighbouring Ge", "isotope": "197Au", "quadrupole_coupling_size_MHz": 535, "highest_NQR_line_MHz": 268}, "Ge": {"Vzz_1e21_V_per_m2": 2.6, "asymmetry": 0.0, "isotope": "73Ge", "quadrupole_coupling_size_MHz": 12.3, "highest_NQR_line_MHz": 2.05}}}, "ground_state": {"method": "r²SCAN", "program": "dft", "energy_above_hull_meV_per_atom": 0, "magnetic_order": "none"}, "notes_on_the_results": {"notes": ["By Löwdin's projections in the DFT code, Au1's d orbitals hold 9.76 electrons, and dxy + dx²−y² − (dxz + dyz)/2 − dz² is +0.10, with z along the axis of Vzz; Au2's d orbitals hold 9.77 electrons, and dxy + dx²−y² − (dxz + dyz)/2 − dz² is +0.14, with z along the axis of Vzz. These counts move charge from anions to cations, so they compare only between sites with like neighbours, and to about 0.03 electron. A positive imbalance makes Vzz more positive, but uneven p orbitals, which aren't counted, often outweigh it.", "The gradient at Au1 and Au2 is less sure than the known error says. Those of linear gold(I) were 11 to 38% too small, and those of square-planar gold(III) up to 1.9 mm/s off, most of all where the measured one is near zero.", "At K1, K2 and Ge, a coarser mesh of k-points may change the gradient by up to a quarter, or by 0.04 × 10²¹ V/m² where it is small."]}, "run_times": {"this_property": ["r²SCAN single point with electric field gradients (13 atoms, 675 k-points): 52 s on 4 vCPUs (Intel Xeon).", "r²SCAN single point with electric field gradients on a coarser k-mesh as a check (13 atoms, 320 k-points): 56 s on 4 vCPUs (Intel Xeon).", "r²SCAN single point (13 atoms, 320 k-points): 14 s on 16 vCPUs (AMD EPYC).", "Together these used 11 vCPU-minutes."]}}